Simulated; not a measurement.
{"formula": "RbCdPuBr6", "space_group": "P-31c", "property": "magnetic ordering temperature, exchange couplings and magnons", "method": {"name": "r²SCAN+U (U = 1 eV on Pu) fit to collinear orders' energies, with a classical Monte Carlo", "program": "The DFT code and UppASD 6.0.2", "known_error": "Our tests had too few crystals with such spins to give its error."}, "notes": ["These values belong to the calculated collinear order, which may well not be the real one, and another order would have others.", "The couplings are from the energies of collinear orders, with the relaxed crystal held. 9 runs were made, in cells of up to 36 atoms. The k-meshes have 9 to 18 points. The order's distortion, which is averaged out of the structure, is left out of these runs too. It lowers the calculated order, so the model can understate that order's stability and its ordering temperature.", "The Curie–Weiss temperature is much rougher than an ordering temperature, and can have the wrong sign where couplings compete.", "With the same couplings, quantum spins S would have mean-field and Curie–Weiss temperatures (S + 1)/S times as large as these classical ones.", "With a U the couplings and magnons may still be too strong. Classical spins order too low, which can hide that in the temperature.", "The remaining notes are on the crystal's structure and ground state.", "With spin–orbit coupling a gap in r²SCAN+U is usually too narrow, so it needn't be nearer the real one than the gap without.", "r²SCAN+U can choose the wrong magnetic order, or give one to a crystal that really has none."], "caution": "Some of these results are doubtful; see the notes after them.", "values": {"curie_temperature_K": null}, "structure": {"cell": {"a": 7.36, "c": 15.017}, "sites": [["Rb", "2b", 0, 0, 0], ["Cd", "2c", "1/3", "2/3", 0.25], ["Pu", "2d", "2/3", "1/3", 0.25], ["Br", "12i", 0.0104, 0.3744, 0.1416]], "relaxed_in": "r²SCAN+U (U = 1 eV on Pu)", "starting_structure": "a calculated one from the Alexandria database"}, "ground_state": {"method": "r²SCAN+U", "program": "dft", "energy_above_hull_meV_per_atom": 23, "magnetic_order": "ferromagnetic", "kind_of_order_is_decided_in_this_method": false}, "notes_on_the_results": {"notes": ["Because of the f moments of Pu, none of the figures below is given as a value.", "They are fitted to E = −Σ J e·e over pairs of unit vectors, so a positive J favours parallel spins. There are 2 couplings, out to 8.6 Å, which take in those of longer bonds. Of the couplings, 1 is too small to tell from none, and taken as none. The fit misses the energies by 0.00 meV per spin, where those energies span 0.06 meV per spin. The spins are Pu 5.0 μB, by the orders' net moments. Spin–orbit coupling is left out, and the functional describes the f moments of Pu badly, so what follows may be far from the truth.", "The chief couplings in meV, each with the first atom's number of such neighbours: Pu–Pu +0.02 (6 at 7.36 Å).", "All of one atom's couplings add up to: Pu +0.09 meV.", "In the model this order is stable against every small turn, so no spiral, canting or other order lies lower.", "In a classical Monte Carlo (UppASD) it orders at 0.18 K, against 0.36 K in mean field. In one direction its order has next to no stiffness, since its layers or chains are hardly coupled or since couplings cancel, and a lone layer or chain of such spins never quite orders. So the Monte Carlo's figure is only an estimate: the temperature at which the order spreads across the finite sample that was simulated, or across one of its layers. Whether and where the real crystal orders would depend on its anisotropy and on quantum fluctuations, which are left out. The Curie–Weiss temperature is +0.36 K for these classical spins.", "Magnons, by UppASD's linear spin-wave theory without anisotropy: their band is 0.06 meV wide, and some spins twist almost freely, at least in one direction, so no stiffness is given for the long waves.", "The remaining notes are on the crystal's structure and ground state.", "The ground state's moments on plutonium are the spins alone, without the orbital moments that spin–orbit coupling brings. The real moments on plutonium, and their order, may be quite different, or they may vanish.", "The magnetic order is undecided, since the lowest states are too close to rank with confidence. The spins lie 7.4 Å or more apart and hardly couple, so they would be paramagnetic at all but the lowest temperatures.", "An order of the f orbitals shifts atoms by up to 0.03 Å, which is averaged out in the structure that is given."]}, "run_times": {"this_property": ["r²SCAN+U single point, 2 runs (18 atoms, 18 k-points, spin-polarised): 2.5 to 4.2 min each on 4 vCPUs (Intel Xeon).", "r²SCAN+U single point, 7 runs (36 atoms, spin-polarised): from 79 s to 2.6 min (both of those: 9 k-points) on 16 vCPUs, summing to 12 min.", "UppASD, classical Heisenberg Monte Carlo temperature scan with the model's ground state and spin waves (2 spins and 6 couplings per cell, supercells of some thousands of spins): 31 s on 16 vCPUs (AMD EPYC).", "Together these used 3.9 vCPU-hours."]}}